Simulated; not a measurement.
{"material": "amorphous SiO₂/largely crystalline HfO₂ with an oxide layer of 75% La and 25% Ba", "family": "dipole layers between amorphous silica and largely crystalline hafnia", "design": {"dopant": "La", "codopant": "Ba", "share": 25}, "added_cations_1e14_per_cm2": {"Ba": 1.81, "La": 5.44}, "method": "Learned potentials made this structure. NEP89 quenched the two films, and PET-MAD relaxed them, and then, with every mass set to 25 u, melted the middle of the stack at 5000 K, held it at 3200 K for 4.5 ps, cooled it to 1400 K in 9 ps and then to 100 K, and relaxed it. r²SCAN at 500 eV (PAW, Γ point, dipole correction) then relaxed it for up to 12 steps, towards 0.12 eV/Å. Atoms tagged 0 stayed where the potentials put them, and those tagged 2 moved as one body. The undoped stacks' and crystalline oxides' values were calculated beforehand in the DFT code, with the same PAW files. A threshold shift is the vacuum step of a blank, which is the same stack with a layer of HfO₂, less this stack's.", "check_against_measurements": "This method missed its check: for six elements, differences between mean shifts were 0.32 V off, where 0.25 was allowed and predicting no change gives 0.44. That supports a large change's direction, and not its size. The other quantities are unchecked. No measured shift was compared for Ba.", "limits": "There is no silicon channel, gate metal or fixed charge, and the layer was put at the interface by hand. The potentials have no explicit long-range electrostatics. PET-MAD's energies favour large dipoles more than r²SCAN's do, so it probably exaggerates differences between layers. The slab's free faces can set its gap. The melt's height is fixed by an assumed volume for each oxide, which the added thickness mostly repeats.", "note": "This is one small glass. Its step scatters from glass to glass by 0.6 to 1.2 V, depending on the layer, so only the mean of many is a prediction. A state's shares are as the DFT code divides it among the atoms, and another division would give other shares.", "zero_of_the_shifts": "The blank only adds HfO₂ to HfO₂, which should shift nothing, yet its vacuum step lies 0.26 ± 0.05 V from that of the stack with no layer, for an unknown cause. So the zero of these shifts is unsure by about that much, and those from the blank were mostly more negative than the measured ones.", "threshold_shift_of_all_cells_V": {"mean": -0.888, "standard_error": 0.074, "cells": 128, "mean_from_the_stack_with_no_layer": -0.624}, "r2SCAN": {"vacuum_step_hafnia_less_silica_eV": -0.335, "slab_gap_eV": 4.272, "highest_filled_state_shares": {"Si": 0.0, "O": 0.95, "Hf": 0.05, "La": 0.0, "Ba": 0.0}, "lowest_empty_state_shares": {"Si": 0.02, "O": 0.5, "Hf": 0.3, "La": 0.14, "Ba": 0.03}, "threshold_shift_V": -1.038, "largest_force_left_eV_per_angstrom": 0.055, "dopants": {"Ba": {"effective_coordination_number": 6.79, "oxygen_bond_angstrom": 2.764, "share_of_its_oxygens_on_Si": 0.64, "share_of_its_oxygens_on_Hf": 0.64}, "La": {"effective_coordination_number": 5.18, "oxygen_bond_angstrom": 2.439, "share_of_its_oxygens_on_Si": 0.5, "share_of_its_oxygens_on_Hf": 0.61}}, "Si_O_Si_bridges": 40, "oxygens_on_one_Si": 16, "O_O_bonds": 0}, "structure_from_the_learned_potentials": {"cell_angstrom": [10.5, 10.5, 29.0], "elements": "Si Si Si O Si O Si O O O O Si Si Si Si O O Si O Si Si O O Si O Si O O Si O O Si O Si O Si Si O Si Si Si O O O O O O O O Si O O O O Si O O O O O O O O O O O O O O O O O O Hf Hf O O O O O O O O O Hf O O O O O O O O Hf O O O Hf O Hf O O Hf O Hf Hf Hf O O O Hf O O Hf Hf O O Hf O O Hf Hf O O O Hf Hf O O Hf Hf O Hf O O O O Hf Hf O O Hf O O La O O O La Ba La O O La O O O La O Ba O O La", "tags": "1011110001110111010111011010011010000100011100000101010010010000010101112111121121112221222121112212112211222222221122221121211112112121121212211111111111111111111", "positions_angstrom": [[3.004, 9.132, 13.424], [4.583, 10.281, 5.988], [3.747, 7.459, 10.903], [0.711, 0.419, 11.298], [9.949, 10.214, 10.632], [8.57, 3.884, 9.91], [7.96, 3.932, 8.374], [3.571, 0.845, 5.23], [2.392, 4.998, 7.492], [2.675, 2.223, 15.859], [6.034, 6.526, 9.658], [7.852, 9.868, 13.183], [2.43, 1.911, 5.747], [9.312, 2.234, 16.509], [5.637, 2.323, 10.157], [2.706, 1.112, 9.722], [4.439, 0.126, 7.591], [5.95, 5.502, 11.028], [9.932, 1.533, 7.247], [1.594, 1.671, 10.783], [9.718, 3.589, 11.085], [4.625, 8.698, 10.374], [4.771, 2.489, 8.769], [3.852, 1.618, 12.671], [5.877, 3.911, 10.593], [3.667, 1.329, 8.393], [3.044, 6.653, 9.66], [2.744, 3.464, 5.319], [8.448, 7.494, 6.545], [0.058, 8.841, 10.016], [0.896, 10.076, 17.072], [3.612, 7.319, 6.276], [6.978, 5.541, 12.266], [7.721, 10.218, 5.807], [0.664, 5.128, 5.627], [2.115, 6.365, 8.324], [6.062, 6.389, 8.014], [0.53, 2.804, 10.35], [2.249, 4.91, 5.868], [8.604, 1.15, 8.1], [9.87, 1.815, 5.643], [4.773, 1.739, 11.391], [2.357, 2.127, 12.186], [10.397, 4.802, 11.898], [9.361, 3.34, 5.306], [0.924, 1.578, 5.178], [7.606, 2.42, 7.916], [9.434, 7.773, 7.823], [8.337, 8.736, 5.505], [9.926, 7.48, 9.308], [4.711, 6.505, 7.154], [6.686, 1.118, 10.016], [7.852, 10.403, 7.42], [8.636, 7.215, 10.202], [9.651, 4.77, 6.049], [9.295, 4.494, 7.622], [0.638, 6.418, 9.032], [6.132, 10.405, 5.462], [3.072, 6.178, 5.219], [9.018, 2.698, 12.266], [4.128, 8.732, 5.689], [7.008, 7.414, 7.239], [8.808, 6.131, 5.715], [6.715, 4.896, 8.004], [2.352, 7.602, 7.285], [1.519, 9.636, 13.874], [8.712, 0.802, 5.064], [3.822, 0.062, 13.181], [2.51, 1.845, 7.374], [9.204, 0.574, 9.488], [8.928, 9.289, 14.238], [4.61, 6.255, 11.682], [8.638, 1.548, 23.863], [4.192, 3.582, 15.576], [0.244, 9.526, 18.999], [6.156, 10.147, 18.267], [3.775, 8.396, 14.651], [8.607, 3.299, 21.909], [8.29, 6.4, 14.784], [0.12, 2.655, 17.439], [0.953, 8.534, 23.936], [3.613, 0.305, 17.74], [8.082, 2.031, 17.533], [2.981, 5.07, 15.057], [4.762, 5.036, 22.393], [8.641, 8.54, 23.872], [8.605, 10.287, 21.917], [9.445, 0.407, 19.311], [5.882, 3.29, 22.096], [3.392, 1.541, 23.875], [8.61, 6.798, 21.907], [4.584, 1.476, 20.235], [0.637, 6.793, 22.107], [4.379, 3.417, 19.401], [1.997, 5.902, 18.681], [7.027, 7.236, 19.479], [3.393, 8.531, 23.863], [7.351, 6.789, 23.489], [4.135, 7.309, 17.957], [10.018, 5.044, 22.394], [0.31, 7.693, 15.547], [8.15, 5.34, 17.715], [7.346, 3.294, 23.489], [3.358, 6.77, 21.915], [8.872, 6.757, 19.662], [3.448, 10.284, 19.729], [10.018, 8.539, 22.406], [3.352, 10.293, 21.918], [3.353, 3.281, 21.909], [3.391, 5.027, 23.869], [10.018, 1.542, 22.401], [0.951, 1.542, 23.931], [0.948, 5.042, 23.927], [7.349, 10.291, 23.497], [5.911, 8.196, 18.24], [6.021, 4.654, 15.266], [0.63, 3.292, 22.11], [2.102, 10.288, 23.506], [6.202, 8.537, 23.921], [0.631, 10.289, 22.123], [0.748, 4.387, 18.533], [3.29, 6.95, 19.782], [6.197, 5.04, 23.918], [6.834, 8.693, 12.686], [8.638, 5.048, 23.86], [9.316, 6.435, 16.431], [6.857, 3.745, 17.17], [0.407, 5.227, 16.711], [9.921, 1.135, 15.485], [2.101, 6.784, 23.5], [0.118, 9.679, 15.213], [5.87, 2.213, 16.044], [4.761, 1.541, 22.399], [4.635, 8.592, 20.189], [6.199, 1.547, 23.922], [2.372, 3.119, 18.709], [9.876, 8.341, 20.371], [4.769, 8.535, 22.396], [1.905, 1.401, 17.514], [5.877, 10.291, 22.112], [2.094, 8.599, 19.605], [2.102, 3.288, 23.498], [5.883, 6.786, 22.098], [4.425, 5.189, 20.246], [6.727, 9.245, 10.209], [4.49, 2.62, 13.746], [7.075, 0.64, 13.774], [10.042, 5.068, 20.021], [6.072, 6.852, 14.29], [0.753, 3.487, 14.098], [2.416, 6.82, 16.325], [8.771, 9.969, 11.748], [4.671, 4.099, 17.496], [5.357, 0.038, 15.926], [8.672, 3.428, 15.571], [6.374, 3.174, 19.062], [6.279, 8.254, 16.278], [7.18, 3.034, 13.632], [9.574, 7.769, 17.986], [9.506, 6.999, 12.575], [1.623, 0.588, 19.44], [2.831, 8.124, 12.125], [7.362, 1.049, 19.656]]}, "structure_after_r2SCAN": {"cell_angstrom": [10.5, 10.5, 29.0], "elements": "Si Si Si O Si O Si O O O O Si Si Si Si O O Si O Si Si O O Si O Si O O Si O O Si O Si O Si Si O Si Si Si O O O O O O O O Si O O O O Si O O O O O O O O O O O O O O O O O O Hf Hf O O O O O O O O O Hf O O O O O O O O Hf O O O Hf O Hf O O Hf O Hf Hf Hf O O O Hf O O Hf Hf O O Hf O O Hf Hf O O O Hf Hf O O Hf Hf O Hf O O O O Hf Hf O O Hf O O La O O O La Ba La O O La O O O La O Ba O O La", "tags": "1011110001110111010111011010011010000100011100000101010010010000010101112111121121112221222121112212112211222222221122221121211112112121121212211111111111111111111", "positions_angstrom": [[2.979, 9.104, 13.319], [4.583, 10.281, 5.988], [3.779, 7.435, 10.836], [0.712, 0.403, 11.275], [9.964, 10.179, 10.606], [8.564, 3.874, 9.898], [7.96, 3.932, 8.374], [3.571, 0.845, 5.23], [2.392, 4.998, 7.492], [2.718, 2.098, 15.608], [6.025, 6.482, 9.648], [7.801, 9.774, 13.073], [2.43, 1.911, 5.747], [9.311, 2.052, 16.258], [5.668, 2.257, 10.119], [2.694, 1.04, 9.677], [4.439, 0.126, 7.591], [5.939, 5.446, 10.991], [9.932, 1.533, 7.247], [1.589, 1.637, 10.715], [9.762, 3.549, 11.012], [4.651, 8.646, 10.247], [4.771, 2.489, 8.769], [3.874, 1.559, 12.542], [5.846, 3.833, 10.623], [3.667, 1.329, 8.393], [3.059, 6.597, 9.636], [2.744, 3.464, 5.319], [8.448, 7.494, 6.545], [0.076, 8.798, 10.012], [0.874, 9.891, 16.818], [3.612, 7.319, 6.276], [7.0, 5.477, 12.185], [7.721, 10.218, 5.807], [0.664, 5.128, 5.627], [2.115, 6.365, 8.324], [6.062, 6.389, 8.014], [0.543, 2.763, 10.234], [2.249, 4.91, 5.868], [8.604, 1.15, 8.1], [9.87, 1.815, 5.643], [4.789, 1.508, 11.248], [2.393, 2.115, 12.08], [10.454, 4.763, 11.798], [9.361, 3.34, 5.306], [0.924, 1.578, 5.178], [7.606, 2.42, 7.916], [9.434, 7.773, 7.823], [8.337, 8.736, 5.505], [9.928, 7.458, 9.297], [4.711, 6.505, 7.154], [6.785, 1.127, 9.938], [7.852, 10.403, 7.42], [8.612, 7.198, 10.15], [9.651, 4.77, 6.049], [9.295, 4.494, 7.622], [0.636, 6.402, 9.013], [6.132, 10.405, 5.462], [3.072, 6.178, 5.219], [9.099, 2.63, 12.178], [4.128, 8.732, 5.689], [7.008, 7.414, 7.239], [8.808, 6.131, 5.715], [6.715, 4.896, 8.004], [2.352, 7.602, 7.285], [1.47, 9.57, 13.698], [8.712, 0.802, 5.064], [3.803, 0.041, 13.15], [2.51, 1.845, 7.374], [9.253, 0.53, 9.445], [8.796, 9.129, 14.159], [4.614, 6.223, 11.646], [8.654, 1.265, 23.531], [4.218, 3.486, 15.373], [0.287, 9.332, 18.76], [6.152, 9.973, 18.071], [3.735, 8.339, 14.529], [8.624, 3.016, 21.577], [8.258, 6.223, 14.59], [0.147, 2.445, 17.149], [0.969, 8.251, 23.605], [3.625, 0.081, 17.403], [8.095, 1.808, 17.282], [3.067, 5.011, 14.85], [4.778, 4.753, 22.061], [8.658, 8.257, 23.541], [8.621, 10.004, 21.585], [9.543, 0.26, 19.138], [5.898, 3.006, 21.765], [3.408, 1.258, 23.543], [8.627, 6.515, 21.576], [4.616, 1.213, 19.922], [0.654, 6.51, 21.776], [4.4, 3.158, 19.147], [2.019, 5.682, 18.382], [7.075, 7.066, 19.183], [3.41, 8.248, 23.531], [7.368, 6.506, 23.158], [4.211, 7.036, 17.651], [10.034, 4.761, 22.062], [0.278, 7.501, 15.214], [8.226, 5.163, 17.536], [7.362, 3.011, 23.157], [3.375, 6.487, 21.583], [8.895, 6.502, 19.344], [3.501, 10.033, 19.403], [10.034, 8.256, 22.074], [3.368, 10.01, 21.586], [3.369, 2.998, 21.578], [3.408, 4.744, 23.537], [10.035, 1.259, 22.07], [0.967, 1.259, 23.6], [0.965, 4.759, 23.595], [7.366, 10.008, 23.165], [5.932, 8.02, 17.986], [6.047, 4.553, 15.109], [0.646, 3.009, 21.779], [2.119, 10.004, 23.175], [6.219, 8.254, 23.589], [0.647, 10.006, 21.791], [0.781, 4.169, 18.23], [3.334, 6.686, 19.464], [6.213, 4.757, 23.587], [6.772, 8.64, 12.52], [8.655, 4.765, 23.528], [9.348, 6.232, 16.175], [6.885, 3.567, 16.97], [0.45, 5.02, 16.399], [9.883, 0.971, 15.204], [2.118, 6.501, 23.168], [0.053, 9.515, 15.011], [5.915, 2.11, 15.79], [4.777, 1.258, 22.067], [4.668, 8.325, 19.872], [6.215, 1.264, 23.59], [2.398, 2.9, 18.425], [9.926, 8.075, 20.054], [4.786, 8.252, 22.065], [1.942, 1.207, 17.241], [5.893, 10.008, 21.781], [2.148, 8.362, 19.236], [2.118, 3.005, 23.166], [5.9, 6.503, 21.766], [4.453, 4.94, 19.941], [6.761, 9.203, 10.119], [4.57, 2.62, 13.512], [7.034, 0.566, 13.618], [10.088, 4.812, 19.719], [6.02, 6.727, 14.146], [0.778, 3.418, 13.987], [2.392, 6.728, 16.099], [8.774, 9.921, 11.694], [4.708, 3.896, 17.289], [5.412, -0.082, 15.689], [8.69, 3.303, 15.391], [6.411, 2.968, 18.842], [6.306, 8.157, 16.025], [7.192, 2.979, 13.469], [9.62, 7.581, 17.688], [9.517, 6.926, 12.504], [1.707, 0.374, 19.156], [2.847, 8.124, 12.007], [7.415, 0.86, 19.439]]}, "run_times": ["melt and quench of 2 cells with the learned potential PET-MAD, 64 runs (163 atoms): 2,052 to 6,384 s each on 4 vCPUs (AMD EPYC, Intel Xeon).", "r²SCAN relaxation, 128 runs (163 atoms): 150 to 1,364 s each on 16 vCPUs (AMD EPYC, Intel Xeon).", "HSE06 single point, 4 runs (163 atoms): 572 to 714 s each on 16 vCPUs (AMD EPYC)."]}